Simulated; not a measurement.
{"formula": "Sc2Pd9Te", "space_group": "P4/mmm", "property": "plasma frequency and Fermi velocity", "method": {"name": "r²SCAN", "program": "The DFT code and BoltzTraP2 26.3.1", "known_error": "In our tests on 28 metals, its plasma frequencies missed the measured ones by 13% in the median and were mostly too high, most of all in the magnets Fe and FeSn, at 1.7 and 2.6 times the measured."}, "notes": ["BoltzTraP2 interpolated the bands from 270 irreducible k-points. The sums over the Fermi surface are at 300 K, without spin–orbit coupling. The plasma frequency is Drude's, unscreened. All electrons are taken to have one mean free path λ, which isn't calculated. Correlations that make electrons heavier are left out."], "structure": {"cell": {"a": 3.985, "c": 12.1}, "sites": [["Sc", "2g", 0, 0, 0.3387], ["Pd", "1c", 0.5, 0.5, 0], ["Pd", "2e", 0, 0.5, 0.5], ["Pd", "2h", 0.5, 0.5, 0.3347], ["Pd", "4i", 0, 0.5, 0.1718], ["Te", "1a", 0, 0, 0]], "relaxed_in": "r²SCAN", "starting_structure": "a calculated one from the Alexandria database"}, "values": {"plasma_frequency_eV": 2.96, "rms_fermi_velocity_1e5_m_per_s": 3.19, "resistivity_times_mean_free_path_1e-16_ohm_m2": 20.6, "lowest_plasma_frequency_eV": 1.99, "highest_plasma_frequency_eV": 3.35, "resistivity_times_mean_free_path_along_best_axis_1e-16_ohm_m2": 17.0, "resistivity_times_mean_free_path_along_worst_axis_1e-16_ohm_m2": 36.0}, "ground_state": {"method": "r²SCAN", "program": "dft", "energy_above_hull_meV_per_atom": 40, "magnetic_order": "none"}, "notes_on_the_results": {"notes": ["The plasma frequency is 3.35 eV in the ab plane and 1.99 along c, with a root mean square of 2.96. On their own k-mesh, these sums have 0.53 states per eV and atom at the Fermi level.", "The resistivity times λ is 17.0 × 10⁻¹⁶ Ω m² in the ab plane and 36.0 along c, with a harmonic mean of 20.6."]}, "run_times": {"this_property": ["r²SCAN single point with band energies (12 atoms, 256 k-points, bands at 50 k-points): 14 s on 4 vCPUs (AMD EPYC).", "r²SCAN single point with band energies, 4 runs (12 atoms, 256 k-points): from 11 s (bands at 126 k-points) to 25 s (bands at 320 k-points) on 16 vCPUs (AMD EPYC), summing to 71 s.", "BoltzTraP2, band interpolation and Boltzmann transport, 3 runs (12 atoms, 8 bands): from 4 s (50 irreducible k-points) to 6 s (270 irreducible k-points) on 4 vCPUs (AMD EPYC), summing to 15 s.", "Together these used 21 vCPU-minutes."]}}